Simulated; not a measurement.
{"formula": "Pa2OsSi2", "space_group": "Immm", "property": "plasma frequency and Fermi velocity", "method": {"name": "r²SCAN", "program": "The DFT code and BoltzTraP2 26.3.1", "known_error": "In our tests on 28 metals, its plasma frequencies missed the measured ones by 13% in the median and were mostly too high, most of all in the magnets Fe and FeSn, at 1.7 and 2.6 times the measured."}, "notes": ["BoltzTraP2 interpolated the bands from 2428 irreducible k-points. The sums over the Fermi surface are at 300 K, without spin–orbit coupling. The plasma frequency is Drude's, unscreened. All electrons are taken to have one mean free path λ, which isn't calculated. Correlations that make electrons heavier are left out.", "In reality an actinide's 5f bands are much changed by spin–orbit coupling and by correlation, which are left out, so these figures are only a rough guide wherever those bands reach the Fermi level.", "The remaining notes are on the crystal's structure and ground state.", "Few compounds of Pa have been made, so a missing competing phase is likelier than usual.", "DFT can miss strong correlation in the 5f bands of protactinium, so the real states at the Fermi level may be quite different."], "structure": {"cell": {"a": 3.733, "b": 5.717, "c": 8.816}, "sites": [["Pa", "4i", 0, 0, 0.2742], ["Os", "2b", 0, 0.5, 0.5], ["Si", "4g", 0, 0.2883, 0]], "relaxed_in": "r²SCAN", "starting_structure": "a calculated one from the Open Quantum Materials Database"}, "values": {"plasma_frequency_eV": 3.82, "rms_fermi_velocity_1e5_m_per_s": 3.13, "resistivity_times_mean_free_path_1e-16_ohm_m2": 11.9, "lowest_plasma_frequency_eV": 2.91, "highest_plasma_frequency_eV": 4.83, "resistivity_times_mean_free_path_along_best_axis_1e-16_ohm_m2": 8.04, "resistivity_times_mean_free_path_along_worst_axis_1e-16_ohm_m2": 20.6}, "ground_state": {"method": "r²SCAN", "program": "dft", "energy_above_hull_meV_per_atom": 0, "magnetic_order": "none"}, "notes_on_the_results": {"notes": ["The plasma frequency is 4.83 eV along a, 3.47 along c and 2.91 along b, with a root mean square of 3.82. On their own k-mesh, these sums have 1.07 states per eV and atom at the Fermi level.", "The resistivity times λ is 8.04 × 10⁻¹⁶ Ω m² along a, 12.5 along c and 20.6 along b, with a harmonic mean of 11.9."]}, "run_times": {"this_property": ["r²SCAN single point with band energies, 5 runs (5 atoms, 576 k-points): from 14 s (bands at 144 k-points) to 24 s (bands at 320 k-points) on 4 vCPUs (Intel Xeon), summing to 91 s.", "r²SCAN single point with band energies, 2 runs (5 atoms, 576 k-points): 18 s (bands at 998 k-points) and 28 s (bands at 2,428 k-points) on 16 vCPUs (Intel Xeon).", "BoltzTraP2, band interpolation and Boltzmann transport, 4 runs (5 atoms, 5 bands): from 5 s (144 irreducible k-points) to 42 s (2,428 irreducible k-points) on 4 vCPUs (AMD EPYC), summing to 62 s.", "Together these used 22 vCPU-minutes."]}}